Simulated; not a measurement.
{"material": "amorphous Nb₀.₇Ga₀.₃O₂.₂ on Si", "family": "amorphous insulators on silicon, germanium and other cubic channels", "design": {"channel": "Si", "host": "Nb", "guest": "Ga", "share": 0.3, "nitrogen": 0}, "what": "one cell of amorphous Nb₀.₇Ga₀.₃O₂.₂", "formula": "Ga9Nb21O66", "method": "Quenched from the melt with the learned potential PET-MAD, which also gave the vibrations, and relaxed with its cell in r²SCAN (our DFT code). The gap with vibrations is from one snapshot, so its difference from the gap at rest is noisy. A gap is at Γ. It passes over one filled level for every 20 anions, and up to as many empty ones that are spread over fewer than ten atoms. The number of empty levels that are passed over is 1 in r²SCAN, 1 in HSE06, and in dielectric-dependent PBE0 1 at rest and 3 in the snapshot. So those four gaps may not all end on the same level. With 1 empty level passed over in each, and the same filled ones, the gaps would be 3.55, 4.62, 5.51 and 5.37 eV. Our DFT code is version 0.2.0, and VASP is version 6.6.1, in our patched build r10. PET-MAD gives forces in two ways, as the gradient of its energy and by a quicker direct prediction, which needn't agree with it. This cell was quenched with the gradient, and the glasses in the method's own check against measurements with the direct forces. The optical permittivity is from r²SCAN in VASP.", "check_against_measurements": {"summary": "This method failed its check, against internal photoemission from one group on 12 channels and photoemission from seven groups on silicon. Between channels, a change in the insulator's conduction edge over the channel's valence edge was 0.68 eV off (root mean square), where 0.5 was allowed and predicting no change gives 0.70. A change of insulator was 0.69 eV off for electrons, against 0.64, and 0.87 for holes, against 0.92. Without silica, both were about twice as far off as predicting no change. Against internal photoemission, the conduction edges of insulators other than silica lay 0.5 eV too low on silicon, on average, and 0.5 eV too high on germanium. Barriers for holes were 0.7 eV too high on average, and Al₂O₃'s and HfO₂'s on silicon 0.9 to 2.3 eV too high. Nine of the alloy channels weren't compared, SiGe among them. The channel's gap, which the barrier for electrons subtracts, is unchecked, as are the density, the permittivity and the bonds.", "properties": {}}, "caveats": ["By our own rule, a cell is partly crystallised if its cations' strongest Bragg peak is over half a perfect crystal's. Glassy ones have 0.15 to 0.4 of it, and some lie between.", "The hybrid's gaps of these glasses can miss those of real films by about 2 eV either way. Silica's is 9.9 eV against a measured 8.9 (Afanas'ev and Stesmans, 2000)."], "quench_ps": 13.8, "partly_crystallised": false, "density_g_cm3": 4.008, "optical_permittivity_zz": 3.802, "gap_ev": {"r2scan": 3.555, "hse06": 4.619, "dielectric_dependent_pbe0": 5.507, "dielectric_dependent_pbe0_with_vibrations": 5.514}, "cations": {"Ga": {"anions_around": 4.556, "median_bond_angstrom": 1.875}, "Nb": {"anions_around": 5.381, "median_bond_angstrom": 1.94}}, "largest_force_left_ev_angstrom": 0.026, "structure_from_learned_potential": {"lattice_angstrom": [[11.566, 0.0, 0.0], [0.0, 11.566, 0.0], [0.0, 0.0, 11.566]], "sites_fractional": [["O", 0.775, 0.9057, 0.3244], ["O", 0.1211, 0.9083, 0.9408], ["Ga", 0.549, 0.128, 0.4236], ["Ga", 0.8871, 0.3376, 0.3398], ["O", 0.6933, 0.1905, 0.4258], ["O", 0.0627, 0.1375, 0.1573], ["O", 0.5562, 0.9807, 0.9426], ["O", 0.2814, 0.7696, 0.3473], ["Nb", 0.1542, 0.0563, 0.0334], ["Ga", 0.6198, 0.8757, 0.3074], ["O", 0.2795, 0.3667, 0.3606], ["Nb", 0.8404, 0.3949, 0.0429], ["O", 0.0596, 0.7228, 0.1048], ["Ga", 0.323, 0.6586, 0.8821], ["O", 0.0439, 0.7588, 0.3392], ["O", 0.771, 0.5735, 0.8425], ["Nb", 0.0538, 0.0925, 0.3088], ["O", 0.6084, 0.5765, 0.5261], ["O", 0.5472, 0.9664, 0.4133], ["O", 0.6899, 0.3078, 0.66], ["Nb", 0.1622, 0.4725, 0.3638], ["O", 0.8466, 0.1016, 0.6362], ["O", 0.5741, 0.4108, 0.8698], ["Nb", 0.2599, 0.9232, 0.817], ["Nb", 0.468, 0.9395, 0.5778], ["O", 0.3256, 0.9447, 0.5147], ["Ga", 0.0575, 0.6145, 0.9918], ["O", 0.6542, 0.9556, 0.693], ["O", 0.7839, 0.4637, 0.3682], ["O", 0.8914, 0.9752, 0.8332], ["O", 0.8438, 0.3269, 0.1848], ["O", 0.2957, 0.712, 0.1338], ["Ga", 0.9703, 0.8628, 0.9169], ["Nb", 0.1559, 0.7796, 0.2152], ["Nb", 0.3162, 0.2342, 0.2506], ["O", 0.8332, 0.7781, 0.7191], ["O", 0.9333, 0.1781, 0.3596], ["Nb", 0.7625, 0.5765, 0.4742], ["O", 0.8725, 0.8505, 0.0448], ["O", 0.0544, 0.5917, 0.7173], ["Nb", 0.6151, 0.5704, 0.9168], ["Nb", 0.3207, 0.53, 0.1067], ["Nb", 0.9204, 0.8543, 0.3985], ["Nb", 0.549, 0.3333, 0.7357], ["O", 0.3457, 0.6159, 0.5262], ["O", 0.8484, 0.5551, 0.6083], ["O", 0.0417, 0.1212, 0.9423], ["O", 0.5004, 0.7779, 0.5961], ["O", 0.4494, 0.8573, 0.1739], ["O", 0.3917, 0.8052, 0.9324], ["O", 0.8268, 0.7098, 0.415], ["O", 0.415, 0.9558, 0.739], ["O", 0.8904, 0.3265, 0.5106], ["O", 0.0328, 0.3971, 0.3237], ["Nb", 0.5832, 0.0572, 0.8006], ["Ga", 0.8215, 0.9463, 0.6859], ["O", 0.3186, 0.3738, 0.1369], ["O", 0.61, 0.7184, 0.0026], ["Nb", 0.8879, 0.6382, 0.7509], ["O", 0.2037, 0.1562, 0.3441], ["O", 0.4267, 0.5637, 0.2306], ["O", 0.2836, 0.0448, 0.927], ["O", 0.8218, 0.0845, 0.0658], ["O", 0.4848, 0.1933, 0.7881], ["O", 0.966, 0.4926, 0.024], ["O", 0.1481, 0.7703, 0.571], ["O", 0.4305, 0.5654, 0.982], ["O", 0.2245, 0.7635, 0.7931], ["O", 0.4689, 0.4299, 0.643], ["O", 0.9771, 0.7062, 0.8854], ["O", 0.9534, 0.9578, 0.2526], ["O", 0.5583, 0.7354, 0.3379], ["O", 0.7025, 0.4847, 0.0369], ["O", 0.8912, 0.8969, 0.546], ["O", 0.0717, 0.969, 0.4329], ["Nb", 0.4101, 0.7219, 0.2702], ["Nb", 0.4724, 0.6134, 0.6183], ["O", 0.1873, 0.5601, 0.2305], ["O", 0.2814, 0.1458, 0.1236], ["O", 0.7141, 0.1254, 0.8446], ["Nb", 0.8163, 0.9524, 0.1482], ["O", 0.1673, 0.9334, 0.1688], ["Nb", 0.1886, 0.634, 0.6363], ["Nb", 0.7853, 0.222, 0.5553], ["O", 0.8559, 0.2844, 0.9293], ["Ga", 0.8756, 0.124, 0.9155], ["O", 0.457, 0.1893, 0.3112], ["O", 0.1381, 0.5329, 0.513], ["O", 0.6525, 0.9131, 0.1503], ["O", 0.3288, 0.5914, 0.7341], ["Ga", 0.171, 0.9249, 0.5458], ["O", 0.5502, 0.6244, 0.7787], ["O", 0.2098, 0.5727, 0.9709], ["O", 0.1741, 0.98, 0.6972], ["Nb", 0.5177, 0.8479, 0.0267], ["O", 0.5127, 0.1045, 0.5786]]}, "structure_after_r2scan": {"lattice_angstrom": [[11.063, 0.529, -0.215], [0.529, 11.739, 0.2], [-0.215, 0.2, 11.629]], "sites_fractional": [["O", 0.7861, 0.8763, 0.3087], ["O", 0.1229, 0.9066, 0.9419], ["Ga", 0.5586, 0.1095, 0.4189], ["Ga", 0.8913, 0.3601, 0.3478], ["O", 0.7048, 0.1649, 0.4247], ["O", 0.0615, 0.1319, 0.1659], ["O", 0.5798, 0.9754, 0.937], ["O", 0.3174, 0.7247, 0.3537], ["Nb", 0.1518, 0.0495, 0.0359], ["Ga", 0.6178, 0.8735, 0.3], ["O", 0.3017, 0.3445, 0.3647], ["Nb", 0.8445, 0.3973, 0.0542], ["O", 0.0767, 0.7204, 0.1007], ["Ga", 0.3235, 0.6162, 0.8637], ["O", 0.0648, 0.7607, 0.3338], ["O", 0.7547, 0.598, 0.848], ["Nb", 0.0594, 0.0933, 0.3195], ["O", 0.5357, 0.5981, 0.4541], ["O", 0.5637, 0.9496, 0.4231], ["O", 0.6833, 0.2876, 0.6275], ["Nb", 0.1806, 0.4579, 0.3591], ["O", 0.8781, 0.114, 0.6458], ["O", 0.6096, 0.4167, 0.8452], ["Nb", 0.263, 0.9242, 0.8306], ["Nb", 0.4714, 0.9437, 0.5858], ["O", 0.3253, 0.9129, 0.5274], ["Ga", 0.0503, 0.6142, 0.9914], ["O", 0.6512, 0.9917, 0.6838], ["O", 0.7845, 0.4987, 0.357], ["O", 0.8811, 0.9791, 0.8362], ["O", 0.846, 0.3308, 0.198], ["O", 0.332, 0.6907, 0.1433], ["Ga", 0.9679, 0.8573, 0.9145], ["Nb", 0.1776, 0.7656, 0.2139], ["Nb", 0.3243, 0.2169, 0.242], ["O", 0.8163, 0.803, 0.7078], ["O", 0.9425, 0.1893, 0.3858], ["Nb", 0.7287, 0.6163, 0.44], ["O", 0.8781, 0.8606, 0.0493], ["O", 0.9913, 0.5843, 0.6763], ["Nb", 0.6081, 0.5694, 0.9192], ["Nb", 0.3352, 0.5172, 0.1122], ["Nb", 0.9325, 0.855, 0.405], ["Nb", 0.5599, 0.3374, 0.7224], ["O", 0.3261, 0.6637, 0.5891], ["O", 0.7269, 0.5968, 0.6109], ["O", 0.0261, 0.12, 0.9492], ["O", 0.5395, 0.7825, 0.5991], ["O", 0.4815, 0.8269, 0.2055], ["O", 0.3785, 0.8706, 0.9822], ["O", 0.8569, 0.7074, 0.4488], ["O", 0.4214, 0.9662, 0.7444], ["O", 0.8814, 0.3499, 0.509], ["O", 0.0458, 0.3934, 0.3184], ["Nb", 0.5738, 0.07, 0.8042], ["Ga", 0.8264, 0.9661, 0.6816], ["O", 0.3221, 0.362, 0.1404], ["O", 0.5957, 0.719, 0.9955], ["Nb", 0.842, 0.6528, 0.7235], ["O", 0.2186, 0.1437, 0.3434], ["O", 0.4685, 0.528, 0.2257], ["O", 0.264, 0.0624, 0.9162], ["O", 0.8093, 0.0948, 0.0663], ["O", 0.4728, 0.2119, 0.7701], ["O", 0.9633, 0.4973, 0.036], ["O", 0.0992, 0.7693, 0.5837], ["O", 0.438, 0.543, 0.9782], ["O", 0.277, 0.7644, 0.8159], ["O", 0.479, 0.4547, 0.6376], ["O", 0.9743, 0.7063, 0.8725], ["O", 0.9486, 0.9746, 0.2661], ["O", 0.6349, 0.7129, 0.322], ["O", 0.6902, 0.4859, 0.0456], ["O", 0.8742, 0.9237, 0.5324], ["O", 0.0796, 0.9625, 0.4359], ["Nb", 0.4556, 0.6769, 0.2855], ["Nb", 0.4853, 0.6328, 0.6099], ["O", 0.2042, 0.5529, 0.2317], ["O", 0.2841, 0.1328, 0.1198], ["O", 0.7022, 0.1514, 0.8399], ["Nb", 0.8165, 0.9621, 0.1491], ["O", 0.1787, 0.9187, 0.1697], ["Nb", 0.1514, 0.6172, 0.6294], ["Nb", 0.8099, 0.2166, 0.5365], ["O", 0.8513, 0.294, 0.9422], ["Ga", 0.8583, 0.1319, 0.9164], ["O", 0.4793, 0.1635, 0.2847], ["O", 0.1589, 0.5219, 0.5042], ["O", 0.6417, 0.9459, 0.153], ["O", 0.2366, 0.545, 0.7538], ["Ga", 0.1681, 0.9042, 0.5627], ["O", 0.4951, 0.6242, 0.7837], ["O", 0.2138, 0.5645, 0.9831], ["O", 0.1644, 0.9682, 0.703], ["Nb", 0.5274, 0.8598, 0.0421], ["O", 0.4719, 0.1033, 0.5485]]}, "run_times": ["r²SCAN and HSE06 on the channel's crystal in our DFT code (8 atoms): 26 s on 16 vCPUs (Intel Xeon).", "melt and quench of the insulator on the channel with PET-MAD, 10 runs (219 atoms): 1,063 to 1,536 s each on 16 vCPUs (AMD EPYC).", "r²SCAN relaxation of the stack in our DFT code, 10 runs (219 atoms): 153 to 436 s each on 16 vCPUs (AMD EPYC, Intel Xeon).", "melt, quench and vibrations of the glass with PET-MAD, on its energy's gradient, 6 runs (96 atoms): 2,752 to 3,851 s each on 4 vCPUs (AMD EPYC).", "r²SCAN relaxation of the glass in our DFT code, 6 runs (96 atoms): 265 to 511 s each on 16 vCPUs (AMD EPYC, Intel Xeon).", "levels of the glass in our DFT code, once with HSE06 and twice with dielectric-dependent PBE0, 6 runs (96 atoms): 219 to 390 s each on 16 vCPUs (AMD EPYC, Intel Xeon)."]}